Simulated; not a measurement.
{"formula": "RbBiF6", "space_group": "P4_2/mcm", "property": "effective masses", "method": {"name": "r²SCAN without spin–orbit coupling or phonons, as the bare bands' conductivity masses, averaged over each edge's carriers at 300 K", "program": "The DFT code and BoltzTraP2 26.3.1", "known_error": "We have no test on bands as narrow as its holes', whose masses depend strongly on the functional, and whose real carriers often hop as small polarons, while in our tests the electrons' masses of 12 semiconductors were 8% off HSE06's."}, "notes": ["A carrier's mass is the harmonic mean over directions.", "The distance to the next band is the least at one k-point, among the states within 0.1 eV of the edge.", "Spin–orbit coupling on its heavy atoms can change the masses markedly.", "The remaining notes are on the crystal's structure and ground state.", "The gap of a halide in r²SCAN is typically 25 to 35% too narrow, by our tests."], "caution": "The crystal's structure or ground state is in some doubt; see the notes after the results.", "values": {"electron_mass_mₑ": 1.6, "electron_masses_by_direction_mₑ": {"in the ab plane": 1.5, "along c": 1.8}, "electron_density_of_states_mass_mₑ": 1.5, "effective_density_of_conduction_states_at_300_K_per_cm3": 4.5e+19, "conduction_bottom_at": "Γ", "distance_to_the_next_conduction_band_eV": 0.18, "hole_mass_mₑ": 19, "hole_masses_by_direction_mₑ": {"in the ab plane": 44, "along c": 8.8}, "hole_density_of_states_mass_mₑ": 20, "effective_density_of_valence_states_at_300_K_per_cm3": 2.2e+21, "valence_top_at": "Γ", "distance_to_the_next_valence_band_eV": 0.0}, "structure": {"cell": {"a": 5.58, "c": 9.913}, "sites": [["Rb", "2b", 0, 0, 0.25], ["Bi", "2c", 0.5, 0.5, 0], ["F", "4i", 0.2448, 0.2448, 0], ["F", "8o", 0.3188, 0.3188, 0.3591]], "relaxed_in": "r²SCAN", "starting_structure": "a guess, made by putting other elements into another crystal's structure, and relaxing or resizing it with learned potentials"}, "ground_state": {"method": "r²SCAN", "program": "dft", "energy_above_hull_meV_per_atom": 15, "magnetic_order": "none"}, "notes_on_the_results": {"notes": ["The remaining notes are on the crystal's structure and ground state.", "The crystal lies 15 meV per atom above another structure of this formula, one from the Materials Project in space group R-3."]}, "run_times": {"this_property": ["r²SCAN single point with band energies, 2 runs (16 atoms, 36 k-points): 19 s (bands at 38 k-points) and 21 s (bands at 30 k-points) on 4 vCPUs (Intel Xeon).", "r²SCAN single point with band energies, 3 runs (16 atoms, 36 k-points): from 8 s (bands at 115 k-points) to 32 s (bands at 320 k-points) on 16 vCPUs, summing to 68 s.", "BoltzTraP2, band interpolation and Boltzmann transport (16 atoms, 13 bands, 159 irreducible k-points): 5 s on 4 vCPUs (AMD EPYC).", "Together these used 21 vCPU-minutes."]}}